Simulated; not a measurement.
{"formula": "Rh5GeSi2", "space_group": "Pbam", "property": "optical response and colour of a metal", "method": {"name": "r²SCAN", "program": "dft", "known_error": "In our tests on 21 metals, its reflectance near 633 nm missed the measured one by 4 percentage points in the median, but by 19 to 28 in copper, TiN and AuAl₂, and in an earlier test by 38 in VN."}, "notes": ["The spectrum is that of independent particles, without local fields or spin–orbit coupling. The free electrons' damping isn't calculated, but taken as 0.1 eV. The transitions between bands are smeared by 0.1 eV, and their lifetimes, which would smooth peaks and dips, are left out.", "A reflectance is a flat surface's at normal incidence, and the colour is that of its mirror reflection in daylight. They and ε are means over polarisations. The film is free-standing and has that mean ε, and the sunlight is AM1.5G. The sphere is far smaller than the wavelength, and a value for a range is a mean over photon energy.", "The lowest plasmon is taken as the first energy at which ε₁ rises through zero with an ε₂ under 2, or under 5 if that zero is sharp. The strongest peak of energy loss can lie far higher. Over 8 eV ε₁ often grazes zero, so the plasmon can be many eV wide, and another zero could have counted. Its energy hasn't been tested against measurement."], "values": {"unscreened_plasma_energy_of_free_electrons_eV": 2.72, "least_unscreened_plasma_energy_over_polarisations_eV": 2.21, "polarisation_of_plasmon_and_onset": "along a", "lowest_plasmon_eV": 20.89, "interband_onset_eV": null, "reflectance_percent": {"450 nm": 52, "550 nm": 55, "633 nm": 57, "650 nm": 57}, "permittivity_at_633_nm": {"ε1": 2.0, "ε2": 26}, "interband_ε2": {"0.5 eV": 52, "0.75 eV": 44, "1 eV": 34, "1.25 eV": 31, "1.5 eV": 26, "2 eV": 25, "3 eV": 14, "5 eV": 8.4}, "colour_CIELAB": {"L*": 79, "a*": 0, "b*": 3, "C*": 3}, "sunlight_absorbed_by_an_opaque_piece_percent": 44, "daylight_through_a_10_nm_film_percent": 20, "width_of_hyperbolic_range_eV": 0.0, "absorption_of_a_small_sphere_in_water_um2_per_um3": {"400 to 700 nm": 14, "700 to 1350 nm": 4.4}, "mean_interband_ε2_from_800_to_2500_nm": 36}, "structure": {"cell": {"a": 5.393, "b": 10.442, "c": 3.873}, "sites": [["Rh", "2a", 0, 0, 0], ["Rh", "4g", 0.1681, 0.2868, 0], ["Rh", "4h", 0.1668, 0.6123, 0.5], ["Ge", "2c", 0, 0.5, 0], ["Si", "4h", 0.0865, 0.8415, 0.5]], "relaxed_in": "r²SCAN", "starting_structure": "a calculated one, made by putting other elements into a structure from the Materials Project or the Crystallography Open Database and relaxing it with the learned potential PET-OMat"}, "ground_state": {"method": "r²SCAN", "program": "dft", "energy_above_hull_meV_per_atom": 60, "magnetic_order": "none"}, "notes_on_the_results": {"notes": ["The free electrons' plasma energy is 2.72 eV (3.0 along a, 2.2 along b and 2.9 along c). The plasmon is given for light polarised along a, where the crystal conducts best. That polarisation's ε₁ first rises through zero at 0.66 eV, but with an ε₂ of 52 that is too damped to count as a plasmon. The lowest zero that is sharp, or has little loss, is the plasmon at 20.89 eV.", "For light polarised along a, the ε₂ of the transitions between bands is already over 1 at 0.3 eV, the lowest energy that is looked at, so no onset is given. A clear window, in which it stays under 1 just above the plasmon, is looked for only where the plasmon lies under 5 eV.", "At 633 nm, by axis, ε is 1.8 + 21i along a, −2.9 + 27i along b and 6.9 + 31i along c. Depending on the polarisation, it reflects 53% along a, 60% along b and 57% along c, a contrast of 7 points.", "The absorption of a small sphere of it in water has no strong, clear peak between 0.5 and 5 eV, but rises to 45 μm² per μm³ by 5 eV. The sphere's plasmon needs ε₁ near −3.5 and a small ε₂.", "From 1.85 eV to 2.62 eV, ε₁ is negative for one polarisation and positive for another, and that is the widest of several such stretches. But to count as hyperbolic it has to be larger in size than ε₂ in both, and no such range is 0.05 eV wide. Within that stretch it comes nearest at 2.28 eV, where ε is 4.1 + 19i along a, −2.2 + 20i along b and −3.3 + 23i along c."]}, "run_times": {"this_property": ["r²SCAN single point with independent-particle optics (16 atoms, 288 k-points, 144-point k-mesh for the optics, 227 bands, k·p interpolation between the k-points): 3.7 min on 4 vCPUs (Intel Xeon)."]}}